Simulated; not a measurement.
{"formula": "Tl2CoMnCl6", "space_group": "P-1", "property": "band gap", "method": {"name": "HSE06, without phonons or spin–orbit coupling, but for the values that name the coupling", "program": "dft", "known_error": "In our tests on 44 magnetic insulators of 3d metals, HSE06 missed the measured gap, mostly an edge of absorption, by 0.7 eV on average, and was usually too wide."}, "notes": ["The least direct gap is taken within one spin.", "HSE06's band edges were sought on its k-mesh, at points where the ground state's bands lie at or near their edges, and where its own levels pointed to a narrower gap. So a place that symmetry doesn't fix is usually taken from those bands, and is only rough.", "Excitations within a partly filled d shell can absorb light far below this gap.", "That is with the moments along c, and is only an estimate, since a magnet's band edges may be other states in the two methods.", "Coordinates of k are in the reciprocal axes of the conventional cell.", "The remaining notes are on the crystal's structure and ground state.", "r²SCAN+U can choose the wrong magnetic order, or give one to a crystal that really has none."], "structure": {"cell": {"a": 6.964, "b": 6.993, "c": 7.003, "alpha": 119.92, "beta": 119.38, "gamma": 90.03}, "sites": [["Tl", "2i", 0.2499, 0.7481, 0.5], ["Co", "1a", 0, 0, 0], ["Mn", "1e", 0.5, 0.5, 0], ["Cl", "2i", 0.2103, 0.269, 0.9865], ["Cl", "2i", 0.2479, 0.2617, 0.4933], ["Cl", "2i", 0.2822, 0.7891, 0.0149]], "relaxed_in": "r²SCAN+U (U = 2.3 eV on Co and 1.7 eV on Mn)", "starting_structure": "a calculated one from the Alexandria database"}, "values": {"band_gap_eV": 3.97, "gap_type": "indirect", "valence_top_at": "near k = (0.15, −0.69, 0.29)", "conduction_bottom_at": "Γ", "least_direct_gap_eV": 4.04, "least_direct_gap_at": "zone-boundary point k = (0.5, 0.5, −0.5)", "band_gap_with_spin_orbit_eV": 3.96, "sizes_of_the_largest_moments_within_atomic_spheres_μB": {"Mn": 4.46, "Co": 2.67}}, "ground_state": {"method": "r²SCAN+U", "program": "dft", "energy_above_hull_meV_per_atom": 16, "band_gap_eV": 3.03, "band_gap_with_spin_orbit_eV": 3.02, "magnetic_order": "ferrimagnetic"}, "notes_on_the_results": {"notes": ["Both edges belong to the majority spin.", "The gap with spin–orbit coupling is HSE06's, less the 0.01 eV that the coupling takes from the gap in r²SCAN+U on this structure."]}, "run_times": {"this_property": ["HSE06 single point with band energies (10 atoms, 3×3×3 k-mesh, bands at 11 k-points, spin-polarised): 59 s on 16 vCPUs (Intel Xeon)."]}}